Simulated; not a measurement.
{"formula": "Ca2Rh5AgB2", "space_group": "P4/mbm", "property": "electric field gradients and quadrupole couplings", "method": {"name": "r²SCAN", "program": "dft", "known_error": "In our tests on 74 crystals, 83 quadrupole couplings of various elements lay typically 10% from the measured ones, and within 25% four times in five, though small ones can be far off."}, "notes": ["The gradients are for atoms at rest. Vzz is the tensor's principal value of largest size. A coupling is the size of eQVzz/h, for the isotope's tabulated quadrupole moment Q (Stone, IAEA, INDC(NDS)-0833, 2021). A site's number counts its element's sites in the structure's order."], "caution": "Some of these results are doubtful; see the notes after them.", "values": {"sites": {"Ca": {"Vzz_1e21_V_per_m2": 4.7, "asymmetry": 0.44, "isotope": "43Ca", "quadrupole_coupling_size_MHz": 4.63, "highest_NQR_line_MHz": 0.973}, "Rh1": {"Vzz_1e21_V_per_m2": -7.33, "asymmetry": 0.12}, "Rh2": {"Vzz_1e21_V_per_m2": 4.17, "asymmetry": 0.08}, "Ag": {"Vzz_1e21_V_per_m2": -3.85, "asymmetry": 0.0}, "B": {"Vzz_1e21_V_per_m2": 0.45, "asymmetry": 0.06, "Vzz_axis": "at right angles to c", "isotope": "11B", "quadrupole_coupling_size_MHz": 0.444, "highest_NQR_line_MHz": 0.222}}}, "structure": {"cell": {"a": 9.795, "c": 3.009}, "sites": [["Ca", "4g", 0.1777, 0.6777, 0], ["Rh", "2c", 0, 0.5, 0.5], ["Rh", "8j", 0.0697, 0.2295, 0.5], ["Ag", "2a", 0, 0, 0], ["B", "4g", 0.3775, 0.8775, 0]], "relaxed_in": "r²SCAN", "starting_structure": "a calculated one from the Alexandria database"}, "ground_state": {"method": "r²SCAN", "program": "dft", "energy_above_hull_meV_per_atom": 75, "magnetic_order": "none"}, "notes_on_the_results": {"notes": ["Among the atoms of B, Vzz lies along 2 different directions.", "By Löwdin's projections, B's p orbital along the axis of Vzz holds 0.80 electrons, and the two across it 0.84 each on average. These counts move charge from anions to cations, so they compare only between sites with like neighbours, and to about 0.03 electron. In our tests an imbalance of under 0.2 electron followed the gradient poorly.", "At Ca, Rh1, Rh2 and Ag, a coarser mesh of k-points may change the gradient by up to a quarter, or by 0.04 × 10²¹ V/m² where it is small."]}, "run_times": {"this_property": ["r²SCAN single point with electric field gradients, 2 runs (20 atoms): 10 s (288 k-points) and 33 s (650 k-points) on 16 vCPUs (Intel Xeon).", "r²SCAN single point (20 atoms, 324 k-points): 52 s on 16 vCPUs (Intel Xeon).", "Together these used 25 vCPU-minutes."]}}